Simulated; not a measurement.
{"formula": "La3CoAlS7", "space_group": "P6_3", "property": "spontaneous polarisation and its reversal", "method": {"name": "r²SCAN, with a search for a non-polar structure from which the Berry phase could be followed, at 0 K", "program": "The DFT code, with our own scripts for that search", "known_error": "The error of these figures isn't known, since our tests against measurement counted no such run."}, "notes": ["Of six far references that were found, DFT was given only the two that a learned potential, PET-OMat, chose after relaxing each itself. No value here is the potential's.", "References were sought only in the cell of the crystal's magnetic order. An antipolar order that needs a larger cell wasn't tried, and could lie far lower, even below the crystal.", "The search can miss a real ferroelectric, as in our tests it did NaNO₂, which reverses by turning its groups.", "The remaining notes are on the crystal's structure and ground state.", "r²SCAN can choose the wrong magnetic order, or give one to a crystal that really has none."], "caution": "Some of these results are doubtful; see the notes after them.", "values": {"spontaneous_polarisation_μC_per_cm2": null, "switching_barrier_upper_bound_meV_per_atom": null, "polar_well_depth_upper_bound_meV_per_atom": null, "ideal_switching_field_upper_bound_MV_per_cm": null}, "structure": {"cell": {"a": 10.153, "c": 6.127}, "sites": [["La", "6c", 0.1438, 0.3742, 0], ["Co", "2a", 0, 0, 0.292], ["Al", "2b", "1/3", "2/3", 0.4225], ["S", "2b", "1/3", "2/3", 0.7845], ["S", "6c", 0.0891, 0.2271, 0.5612], ["S", "6c", 0.1003, 0.5792, 0.2786]], "relaxed_in": "r²SCAN", "starting_structure": "a calculated one from the Materials Project"}, "ground_state": {"method": "r²SCAN", "program": "dft", "energy_above_hull_meV_per_atom": 7, "magnetic_order": "antiferromagnetic"}, "notes_on_the_results": {"notes": ["This run failed a check, so its figures are only in these notes, as calculated, and aren't given as values. The non-polar structure that was found is so distant that, without a firm path to it, it says little of the polar well.", "No polarisation or barrier is given. The reference is a non-polar structure halfway to the reversed crystal, but a point on the way to it couldn't be calculated. Each atom is taken straight to a nearby place of its kind in the reversed copy, so routes on which a group turns far, and most on which layers slide, aren't tried.", "Relaxed with its symmetry held, the reference has space group P-3, and came out 164 meV per atom above the crystal.", "With its own axes and origin, it has a = 10.814 Å and c = 5.914 Å, with La at 6g (0.1281, 0.377, 0.1782), Co at 2c (0, 0, 0.2715), Al at 2d (1/3, 2/3, 0.7269), S at 2d (1/3, 2/3, 0.3563), S at 6g (0.055, 0.229, 0.739) and S at 6g (0.128, 0.6157, 0.8796).", "Another reference, in space group P-6, lies 179 meV per atom above the crystal. It gives no polarisation, since it came out with no gap, or one under 0.15 eV, which in a magnet may be a failing of the calculation.", "The lowest reference did relax, but we give no depth for the polar well where a calculation on its route failed or is in doubt.", "The search found only far references, which take a large shear, or a shift of over 1.2 Å for some atom or 0.56 Å as a root mean square. A real crystal may well not switch by so long a route.", "The remaining notes are on the crystal's structure and ground state.", "In its magnetic order, a distortion shifts atoms by up to 0.04 Å, which is averaged out in the structure that is given.", "Without a U, the gap in r²SCAN of a compound with moments on an open d shell can be several times too narrow."]}, "run_times": {"this_property": ["The learned potential PET-OMat, screening of polarisation-switching paths (48 atoms, 6 paths): 75 s on 4 vCPUs (AMD EPYC).", "r²SCAN relaxation, 5 runs (48 atoms, spin-polarised): from 22 s (18 k-points, 2 steps) to 89 s (3×3×3 k-mesh, 9 steps) on 16 vCPUs (AMD EPYC), summing to 4.8 min.", "r²SCAN single point, 2 runs (48 atoms, spin-polarised): 38 s (4×4×4 k-mesh) and 2.2 min (5×5×5 k-mesh) on 16 vCPUs (AMD EPYC).", "r²SCAN single point with band energies, 2 runs (48 atoms, 4×4×4 k-mesh, bands at 14 k-points, spin-polarised): 45 to 65 s each on 16 vCPUs (AMD EPYC).", "r²SCAN single point with Berry-phase polarisation, 4 runs (48 atoms, 3×3×3 k-mesh, spin-polarised): 4.8 to 6.5 min each on 16 vCPUs (AMD EPYC), summing to 23 min.", "r²SCAN single point with Berry-phase polarisation, stopped by an error, 3 runs (48 atoms, 3×3×3 k-mesh, spin-polarised): 2.2 to 2.7 min each on 16 vCPUs (AMD EPYC), summing to 7.5 min.", "r²SCAN single point with Berry-phase polarisation, with its SCF unconverged (48 atoms, 3×3×3 k-mesh, spin-polarised): 10 min on 16 vCPUs (AMD EPYC).", "Together these used 13 vCPU-hours."]}}